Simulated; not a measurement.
{"formula": "Ba12FeSi3S20", "space_group": "Pm", "property": "lattice thermal conductivity", "of": {"temperature_K": 300}, "method": {"name": "the phonons' Boltzmann equation with three-phonon, four-phonon and isotope scattering but none by spins, and wave-like tunnelling between branches, on forces from r²SCAN+rVV10", "program": "The DFT code, phono3py 4.13 and FourPhonon 1.3, with our own scripts for the force constants", "known_error": "In our test of r²SCAN near 300 K on 44 crystals that are bonded in three dimensions, it lay typically 13% above single crystals' measured values and 50% above polycrystals', and one in ten was off by a factor of 2. None of those was a metal or a magnet, or held hydrogen."}, "notes": ["The crystal is taken as perfectly ordered, and any mixing of its elements on one kind of site, as in a solid solution, would usually lower the conductivity, and greatly if their masses differ widely.", "The conductivity is a mean over directions, for the perfect lattice as it is at 0 K, whether or not that survives to this temperature.", "The force constants were fitted to the forces in 70 randomly displaced supercells, with Born charges found by perturbation theory with PBEsol+U, on the crystal as relaxed in that, with a U of 3.5 eV on Fe.", "The forces are those of the antiferromagnetic state that was calculated, at 0 K. Heat that the spins carry is left out, and so is their scattering of phonons. That scattering would lower the lattice's part, above all where the spins are disordered. In our test at 300 K, MnF₂, MnO and MnTe, and NiO and Fe₂O₃ with a U, came out at 0.7 to 1.4 times their measured conductivities, but Cr₂O₃ at 3.4 times.", "The strongest bonds set the cubic forces' share, which says little of a loosely held atom.", "The carriers' medians are weighted by the heat that each mode carries, and that of the free path needn't be the product of the other two. These medians follow whichever modes still carry the heat, so more scattering can raise them.", "Branches are counted from the lowest at each wavevector.", "The phonons' mesh has 125 wavevectors, and a listed mode's share of the heat is that of all its equivalent wavevectors together. The modes nearest Γ also stand for the longer waves that the mesh misses, so their shares, and those of the lowest frequencies, depend on the mesh.", "Tunnelling between branches is in the conductivity, and is left out of the shares of the heat and of the medians.", "An element's sites are numbered in the order in which the structure lists them.", "The heat capacity and the diffusivity too are the vibrations' alone.", "Wavevectors q are in the reciprocal axes of the conventional cell.", "The remaining notes are on the crystal's structure and ground state.", "Without a U, the gap in r²SCAN+rVV10 of a compound with moments on an open d shell can be several times too narrow.", "r²SCAN+rVV10 can choose the wrong magnetic order, or give one to a crystal that really has none."], "values": {"conductivity_W_per_m_K": 1.0, "conductivity_by_axis_W_per_m_K": {"a": 1.0, "b": 1.1, "c": 0.97}, "isotopically_pure_conductivity_W_per_m_K": 1.1, "conductivity_in_100_nm_grains_W_per_m_K": 0.78, "conductivity_by_axis_within_one_100_nm_grain_W_per_m_K": {"a": 0.76, "b": 0.86, "c": 0.71}, "frequency_below_which_heat_is_carried_in_100_nm_grains_cm-1": {"50%": 35, "90%": 72}, "percent_of_heat_by_the_lowest_three_branches_in_100_nm_grains": 79, "lattice_thermal_diffusivity_mm2_per_s": 0.74, "isochoric_heat_capacity_MJ_per_m3_K": 1.41, "heat_carriers": {"median_free_path_nm": 34, "median_speed_km_per_s": 2.2, "median_lifetime_ps": 14, "percent_of_heat_capacity_that_carries_half_the_heat": 0.36}, "frequency_below_which_heat_is_carried_cm-1": {"50%": 32, "90%": 54}, "percent_of_heat_by_frequency_cm-1": {"0 to 20": 12, "20 to 30": 29, "30 to 40": 36, "40 to 50": 13, "50 to 60": 2, "60 to 70": 2, "70 to 80": 1, "80 to 90": 1, "over 90": 5}, "percent_of_heat_by_branch": {"1": 26, "2": 26, "3": 33, "4": 3, "5": 2, "6": 0, "7 to 108": 10}, "modes_that_carry_the_most_heat": [{"branch": 3, "at": "q = (1/5, 0, 0)", "equivalent_wavevectors": 2, "frequency_cm-1": 32, "speed_km_per_s": 3.8, "lifetime_ps": 28, "percent_of_heat": 7.1}, {"branch": 3, "at": "q = (0, 0, 1/5)", "equivalent_wavevectors": 2, "frequency_cm-1": 24, "speed_km_per_s": 4.1, "lifetime_ps": 33, "percent_of_heat": 6.1}, {"branch": 3, "at": "q = (0, 1/5, 0)", "equivalent_wavevectors": 2, "frequency_cm-1": 32, "speed_km_per_s": 4.3, "lifetime_ps": 21, "percent_of_heat": 5.8}, {"branch": 3, "at": "q = (0, 1/5, 1/5)", "equivalent_wavevectors": 4, "frequency_cm-1": 39, "speed_km_per_s": 3.9, "lifetime_ps": 11, "percent_of_heat": 4.2}, {"branch": 2, "at": "q = (1/5, 1/5, 0)", "equivalent_wavevectors": 4, "frequency_cm-1": 25, "speed_km_per_s": 2.2, "lifetime_ps": 24, "percent_of_heat": 3.1}, {"branch": 2, "at": "q = (0, 1/5, 1/5)", "equivalent_wavevectors": 4, "frequency_cm-1": 22, "speed_km_per_s": 2.3, "lifetime_ps": 20, "percent_of_heat": 2.7}, {"branch": 1, "at": "q = (0, 1/5, 0)", "equivalent_wavevectors": 2, "frequency_cm-1": 16, "speed_km_per_s": 2.3, "lifetime_ps": 30, "percent_of_heat": 2.5}, {"branch": 3, "at": "q = (1/5, 0, 1/5)", "equivalent_wavevectors": 2, "frequency_cm-1": 39, "speed_km_per_s": 3.5, "lifetime_ps": 14, "percent_of_heat": 2.4}], "heat_capacity_weighted_anharmonic_linewidth_percent_of_frequency": 3.0, "cubic_forces_at_classical_thermal_displacements_percent_of_harmonic": 19, "four_phonon_percent_of_heat_carrying_phonons_scattering": 6, "tunnelling_percent_of_conductivity": 19}, "structure": {"cell": {"a": 8.536, "b": 9.531, "c": 11.88, "beta": 91.11}, "sites": [["Ba", "1a", 0, 0, 0], ["Ba", "1a", 0.2923, 0, 0.4903], ["Ba", "1b", 0.4936, 0.5, 0.4511], ["Ba", "1b", 0.7765, 0.5, 0.9513], ["Ba", "2c", 0.3134, 0.273, 0.792], ["Ba", "2c", 0.4733, 0.2294, 0.1582], ["Ba", "2c", 0.8011, 0.2374, 0.6514], ["Ba", "2c", 0.9656, 0.2696, 0.2947], ["Fe", "1a", 0.7049, 0, 0.3831], ["Si", "1a", 0.5808, 0, 0.8753], ["Si", "1b", 0.0811, 0.5, 0.5718], ["Si", "1b", 0.1962, 0.5, 0.0706], ["S", "1a", 0.0641, 0, 0.7252], ["S", "1a", 0.2095, 0, 0.2382], ["S", "1a", 0.3691, 0, 0.9643], ["S", "1a", 0.5362, 0, 0.6989], ["S", "1a", 0.7581, 0, 0.2007], ["S", "1a", 0.9223, 0, 0.4865], ["S", "1b", 0.0383, 0.5, 0.748], ["S", "1b", 0.2398, 0.5, 0.2472], ["S", "1b", 0.406, 0.5, 0.9804], ["S", "1b", 0.5672, 0.5, 0.71], ["S", "1b", 0.7101, 0.5, 0.2058], ["S", "1b", 0.8693, 0.5, 0.4785], ["S", "2c", 0.0756, 0.3143, 0.0275], ["S", "2c", 0.2007, 0.3142, 0.5308], ["S", "2c", 0.5799, 0.1952, 0.4217], ["S", "2c", 0.7019, 0.1852, 0.918]], "relaxed_in": "r²SCAN+rVV10", "starting_structure": "a calculated one from the Materials Project"}, "ground_state": {"method": "r²SCAN+rVV10", "program": "dft", "energy_above_hull_meV_per_atom": 4, "magnetic_order": "antiferromagnetic"}, "notes_on_the_results": {"notes": ["The conductivity would be 5% higher without four-phonon scattering, and unchanged in the relaxation-time approximation.", "Our own correction for the longest sound waves, which phono3py's mesh samples poorly, gives 19% of the conductivity.", "The grains' walls are taken to scatter every phonon. The conductivity in grains includes 0.20 W/(m K) of tunnelling, which was calculated again with the walls' scattering added to the modes' widths. The values by axis within one grain include tunnelling.", "Tunnelling isn't calculated again for the mean values without four-phonon scattering and with one isotope of each element, but is held at 0.20 W/(m K).", "By the fitted force constants, the lowest optical mode at Γ is 47 cm⁻¹, moving the atoms mostly along a, with 90% of its kinetic energy on Ba (25% on Ba6 and 24% on Ba7); and the lowest mode of the waves that double the cell, at q = (0, 0, 1/2), is 29 cm⁻¹, moving the atoms mostly along a, with 72% of its kinetic energy on Ba (23% on Ba8 and 21% on Ba6) and 22% on S. Under 40 cm⁻¹ the fit can be off by tens of cm⁻¹, and can hide a weak instability. A mode can be low because its atoms are heavy, so these shares needn't show which atom is held most loosely.", "A separate calculation of its harmonic spectrum, by frozen waves, found no imaginary mode at its own wavevectors."]}, "run_times": {"this_property": ["Drawing of randomly displaced supercells: 13 s on 4 vCPUs (AMD EPYC).", "r²SCAN+rVV10 single point, 61 runs (spin-polarised): from 2.1 min (288 atoms, 4 k-points) to 21 min (360 atoms, 6 k-points) on 32 vCPUs, summing to 8.4 h.", "r²SCAN+rVV10 single point, 11 runs (spin-polarised): from 3.5 min (288 atoms, 3 k-points) to 18 min (216 atoms, 6 k-points) on 16 vCPUs, summing to 98 min.", "r²SCAN+rVV10 single point, out of memory, 2 runs (360 atoms, 2×2×2 k-mesh, spin-polarised): 15 to 23 s each on 16 vCPUs (Intel Xeon).", "PBEsol+U single point, 5 runs (72 atoms, spin-polarised): from 45 s (6 k-points) to 3.5 min (24 k-points) on 16 vCPUs (Intel Xeon), summing to 7.6 min.", "PBEsol+U search for the lowest filling of the orbitals (72 atoms, 2 k-points, spin-polarised, light settings): 2.4 min on 4 vCPUs (Intel Xeon).", "PBEsol+U relaxation (72 atoms, 12 k-points, spin-polarised, 16 steps): 3.6 min on 16 vCPUs (AMD EPYC).", "PBEsol+U single point with band energies, 2 runs (72 atoms, 24 k-points, spin-polarised): 3.0 min (bands at 39 k-points) and 11 min (bands at 35 k-points) on 16 vCPUs.", "PBEsol+U DFPT permittivity and Born charges with their ground state (72 atoms, 12 k-points, further k-points of its own for the field's response, spin-polarised): 29 min on 16 vCPUs (Intel Xeon).", "phono3py and FourPhonon, phonon Boltzmann transport with three-phonon scattering and randomly sampled four-phonon processes, after a fit of force constants to given forces (36 atoms, 125 three-phonon q-points): 38 min on 32 vCPUs (AMD EPYC).", "Together these used 329 vCPU-hours."]}}